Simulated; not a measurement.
{"formula": "Y2Al2Ge3", "space_group": "C2/m", "property": "relaxed structure and formation energy", "method": {"name": "r²SCAN", "program": "dft", "known_error": "On alloys and other crystals with few anions or none in our tests, it missed measured formation enthalpies by 0.05 eV per atom and volumes by 1.5% on average. Its competing phases and elements may have used any of our builds. Put on one zero, their energies agreed within 0.13 meV per atom in nine of ten, but about one magnetic run in fifty ended in another state."}, "notes": ["A learned potential took the relaxation's first steps, and DFT finished it. No distortion of lower symmetry was looked for, except any that an order of spins or orbitals brings, so the crystal may be unstable against one.", "The hull is built from a list of measured and predicted phases of these elements, in the same method. Most of those were relaxed by a learned potential and then loosely by DFT, which in a few left the potential's cell as it was.", "In our tests the cohesive energies of 22 transition metals missed by 0.4 eV per atom on average, and a compound carries its elements' errors in proportion.", "The states at the Fermi level are averaged over about 0.1 eV.", "A label such as Y1 counts that element's sites, in the structure's order.", "The formation energy is relative to hcp Y (ferromagnetic in r²SCAN, unlike the real metal; the moments lower that metal by about 40 meV per Y atom), fcc Al and diamond Ge.", "Our list of phases has no other structure of this formula, so none was compared."], "values": {"formation_energy_eV_per_atom": -0.627, "energy_above_hull_meV_per_atom": 16, "cohesive_energy_eV_per_atom": 4.49, "band_gap_eV": 0.0, "states_at_fermi_level_per_eV_per_atom": 0.55, "unenhanced_sommerfeld_coefficient_mJ_per_K2_per_mol_of_atoms": 1.29, "density_g_per_cm3": 5.01, "volume_Å3_per_atom": 21.3, "magnetic_order": "none", "dimensions_of_bonding": 3, "is_polar": false, "nearest_neighbours_Å": {"Al–Ge": 2.53, "Ge–Ge": 2.53, "Y–Ge": 2.94}, "neighbours": {"Y1": "7 Ge at 2.95 to 3.18 Å and 3 Al (2 at 3.28 and 1 at 3.29 Å)", "Y2": "6 Ge at 2.94 to 3.04 Å and 5 Al (2 at 3.35, 2 at 3.40 and 1 at 3.47 Å)", "Al1": "4 Ge (1 at 2.53, 2 at 2.54 and 1 at 2.56 Å), 3 Al (2 at 3.08 and 1 at 3.14 Å) and 3 Y (1 at 3.29 and 2 at 3.40 Å)", "Al2": "4 Ge (2 at 2.53, 1 at 2.57 and 1 at 2.61 Å), 2 Al at 3.08 Å and 5 Y (2 at 3.28, 2 at 3.35 and 1 at 3.47 Å)", "Ge1": "4 Al (3 at 2.53 and 1 at 2.56 Å) and 3 Y (1 at 2.94 and 2 at 2.96 Å)", "Ge2": "3 Al (2 at 2.54 and 1 at 2.61 Å) and 4 Y (1 at 2.95, 1 at 3.04 and 2 at 3.05 Å)", "Ge3": "1 Ge at 2.53 Å, 1 Al at 2.57 Å (Ge–Ge–Al 115°) and 6 Y (2 at 2.97, 2 at 3.03 and 2 at 3.18 Å)"}, "shortest_distances_of_other_pairs_Å": {"Y–Y": 3.71}, "lowest_mixture_of_other_formulas": [{"formula": "Y3Al2Ge4", "space_group": "C2/m", "share_of_atoms": 0.643, "formation_energy_eV_per_atom": -0.73, "structure_is_from": "Alexandria"}, {"formula": "YAl2Ge2", "space_group": "P-3m1", "share_of_atoms": 0.357, "formation_energy_eV_per_atom": -0.485, "structure_is_from": "the Materials Project"}], "energy_above_that_mixture_meV_per_atom": 16}, "structure": {"cell": {"a": 15.188, "b": 4.14, "c": 11.737, "beta": 126.07}, "sites": [["Y", "4i", 0.1018, 0, 0.4511], ["Y", "4i", 0.2302, 0, 0.8347], ["Al", "4i", 0.0914, 0, 0.163], ["Al", "4i", 0.4525, 0, 0.1864], ["Ge", "4i", 0.1157, 0, 0.9674], ["Ge", "4i", 0.3371, 0, 0.6823], ["Ge", "4i", 0.4154, 0, 0.3738]], "relaxed_in": "r²SCAN", "before_relaxation": {"source": "a calculated one from the Alexandria database", "space_group": "C2/m", "cell": {"a": 15.157, "b": 4.174, "c": 11.826, "beta": 126.48}, "sites": [["Y", "4i", 0.0973, 0, 0.4446], ["Y", "4i", 0.232, 0, 0.8366], ["Al", "4i", 0.096, 0, 0.1654], ["Al", "4i", 0.4498, 0, 0.1898], ["Ge", "4i", 0.1142, 0, 0.9639], ["Ge", "4i", 0.3347, 0, 0.6785], ["Ge", "4i", 0.4081, 0, 0.3764]]}}, "notes_on_the_results": {"notes": ["The relaxed crystal is itself among the listed phases, one from Alexandria.", "No lower state came from starting with parallel or opposed spins."]}, "run_times": {"relaxation_and_ground_state": ["The learned potential PET-MAD, first guess at the structure, which DFT may not use (14 atoms): 14 s on 4 vCPUs (Intel Xeon).", "r²SCAN single point, 5 runs: from 11 s (14 atoms, 144 k-points, light settings) to 3.1 min (28 atoms, 60 k-points, spin-polarised, light settings) on 4 vCPUs, summing to 4.6 min.", "r²SCAN single point, 7 runs: from 5 s (14 atoms, 108 k-points, light settings) to 26 s (14 atoms, 108 k-points, spin-polarised, light settings) on 16 vCPUs, summing to 81 s.", "r²SCAN relaxation, 2 runs (14 atoms, 6 steps): 14 s (300 k-points) and 23 s (135 k-points) on 16 vCPUs (AMD EPYC).", "r²SCAN single point with band energies (14 atoms, 160 k-points, bands at 225 k-points): 41 s on 16 vCPUs (AMD EPYC).", "Together these used 62 vCPU-minutes."]}}